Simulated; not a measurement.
{"formula": "RuSbS", "space_group": "P2_1/c", "property": "surface energy and band edges", "of": {"face": "(0 0 1)", "termination": "Sb, with S at 0.29 Å beneath it as cut"}, "method": {"name": "r²SCAN on a slab, with HSE06 for the band edges that are marked so", "program": "dft", "known_error": "In our tests on ten faces, ionisation energies were on average 0.4 eV off in HSE06 and 0.8 in r²SCAN, and up to 1.1 and 1.7 too low (MgO), and seven faces' affinities 0.3 and 0.4 eV off on average, and up to 0.9 and 1.2; the surface energy is untested."}, "notes": ["The band edges given are the crystal's own.", "The surface stress is rough: in our test on one face of a metal, it went from 0.8 to 1.9 N/m with the mesh and the thickness.", "The cut breaks 5.2 Ru–S (2.36 Å), 5.2 Ru–Sb (2.65 Å) and 2.6 Ru–Ru (2.82 Å) bonds per nm², besides 5.2 Sb–S (3.32 Å) contacts, for the two new faces together.", "The slab is bare and stoichiometric. A learned potential (PET-OMat) chose its cut and starting positions, from which r²SCAN relaxed it, with its middle held. A reconstruction may have been missed.", "The values leave out spin–orbit coupling."], "caution": "Some of these results are doubtful; see the notes after them.", "structure": {"cell": {"a": 6.221, "b": 6.158, "c": 6.232, "beta": 111.59}, "sites": [["Ru", "4e", 0.204, 0.0124, 0.1974], ["Sb", "4e", 0.3506, 0.6287, 0.1291], ["S", "4e", 0.1471, 0.1321, 0.8204]], "relaxed_in": "r²SCAN", "starting_structure": "a calculated one from the Materials Project", "slab": {"atoms": 36, "thickness_A": 17.4, "surface_cell": {"a": 6.16, "b": 6.22, "gamma": 90.0}}}, "values": {"surface_energy_J_per_m2": 1.18, "ionisation_energy_eV": 4.93, "electron_affinity_eV": 3.88, "ionisation_energy_hse06_eV": 5.12, "electron_affinity_hse06_eV": 3.57, "work_function_eV": 4.74, "gap_at_face_eV": 0.0, "tensile_surface_stress_averaged_over_directions_N_per_m": 0.4, "outer_atoms_move_out_from_slab_middle_A": {"Sb": -0.11}}, "ground_state": {"method": "r²SCAN", "program": "dft", "energy_above_hull_meV_per_atom": 0, "magnetic_order": "none"}, "notes_on_the_results": {"notes": ["The face has states of its own at the Fermi level. Moments or a larger reconstruction could open a gap and lower the energy.", "The band edges in HSE06 rest on its gap for the crystal, of 1.54 eV. In our tests on eight semiconductors of Ru or Ir, HSE06's gaps were 0.3 eV wider than measured on average, and r²SCAN's were the nearer in six.", "HSE06 was run on a mesh that is coarse for a slab with no gap, so its band edges are less sure.", "The remaining notes are on the crystal's structure and ground state.", "Without spin–orbit coupling, a narrow gap in r²SCAN of a compound of Sb, Te, Hg or Tl can be too wide as well as too narrow."]}, "run_times": {"this_property": ["The learned potential PET-OMat, first guess at the structure, which DFT may not use (12 atoms): 10 s on 4 vCPUs (AMD EPYC).", "The learned potential PET-OMat, screening and relaxations of candidate slabs, 3 runs (at most 128 atoms): from 52 s (1 face) to 3.6 min (14 faces) on 16 vCPUs, summing to 5.5 min.", "r²SCAN relaxation in a fixed cell, 9 runs (cell with vacuum): from 11 s (24 atoms, 9 k-points, 6 steps) to 44 s (36 atoms, 36 k-points, 4 steps) on 16 vCPUs (AMD EPYC), summing to 4.2 min.", "r²SCAN relaxation in a fixed cell (36 atoms, 16 k-points, cell with vacuum, 6 steps): 5 s on one H100 GPU.", "r²SCAN single point, 6 runs: from 11 s (12 atoms, 150 k-points) to 90 s (24 atoms, 25 k-points, cell with vacuum) on 4 vCPUs, summing to 3.2 min.", "r²SCAN single point, 10 runs: from 10 s (24 atoms, 16 k-points, cell with vacuum) to 57 s (36 atoms, 81 k-points, cell with vacuum) on 16 vCPUs, summing to 5.0 min.", "r²SCAN single point with band energies, 2 runs (36 atoms, 25 k-points, cell with vacuum): 28 s (bands at 16 k-points) and 40 s (bands at 20 k-points) on 16 vCPUs (AMD EPYC).", "r²SCAN single point with band energies, 2 runs (12 atoms, bands at 1 k-point): 5 s (36 k-points) and 10 s (72 k-points) on 4 vCPUs.", "HSE06 single point with band energies (12 atoms, 72 k-points, bands at 6 k-points): 46 s on 16 vCPUs (AMD EPYC).", "HSE06 single point, 4 runs (24 atoms, cell with vacuum): from 4.3 min (9 k-points) to 27 min (16 k-points) on 16 vCPUs (AMD EPYC), summing to 47 min.", "Together these used 17 vCPU-hours and 5 s of an H100.", "These runs were for 4 cuts of its faces together."]}}